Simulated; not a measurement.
{"formula": "LiInO2", "space_group": "I4_1/amd", "property": "effective masses", "method": {"name": "r²SCAN without spin–orbit coupling or phonons, as the bare bands' conductivity masses, averaged over each edge's carriers at 300 K", "program": "The DFT code and BoltzTraP2 26.3.1", "known_error": "In our tests against HSE06 with spin–orbit coupling, r²SCAN's mean masses were 8% off for the electrons of 12 semiconductors and 13% off for the holes of nine, which were mostly too light."}, "notes": ["A carrier's mass is the harmonic mean over directions.", "The distance to the next band is the least at one k-point, among the states within 0.1 eV of the edge.", "Coordinates of k are in the reciprocal axes of the conventional cell.", "The remaining notes are on the crystal's structure and ground state.", "The gap in r²SCAN is typically 20 to 30% too narrow, by our tests."], "structure": {"origin_choice": 2, "cell": {"a": 4.325, "c": 9.319}, "sites": [["Li", "4a", 0, 0.75, 0.125], ["In", "4b", 0, 0.25, 0.375], ["O", "8e", 0, 0.25, 0.141]], "relaxed_in": "r²SCAN", "starting_structure": "a calculated one from the Materials Project"}, "values": {"electron_mass_mₑ": 0.31, "electron_density_of_states_mass_mₑ": 0.31, "effective_density_of_conduction_states_at_300_K_per_cm3": 4.3e+18, "conduction_bottom_at": "Γ", "distance_to_the_next_conduction_band_eV": 3.36, "hole_mass_mₑ": 1.3, "hole_masses_by_direction_mₑ": {"in the ab plane": 0.9, "along c": 45}, "hole_density_of_states_mass_mₑ": 5.5, "effective_density_of_valence_states_at_300_K_per_cm3": 3.2e+20, "valence_top_at": "near k = (0.46, 0.46, 0)", "distance_to_the_next_valence_band_eV": 0.0}, "ground_state": {"method": "r²SCAN", "program": "dft", "energy_above_hull_meV_per_atom": 0, "magnetic_order": "none"}, "run_times": {"this_property": ["r²SCAN single point with band energies, 7 runs (8 atoms, 128 k-points): from 5 s (bands at 1 k-point) to 12 s (bands at 320 k-points) on 4 vCPUs (AMD EPYC), summing to 62 s.", "BoltzTraP2, band interpolation and Boltzmann transport (8 atoms, 7 bands, 764 irreducible k-points): 41 s on 4 vCPUs (AMD EPYC).", "Together these used 6.9 vCPU-minutes."]}}